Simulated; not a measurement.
{"formula": "LiAl(PO4)(OH)", "space_group": "P-1", "property": "the electronic and static permittivities, Born charges and optical vibrations at Γ", "method": {"name": "the dielectric response, starting from the crystal as relaxed in r²SCANh", "program": "our DFT code", "run_in": "r²SCANh", "as_run": ["Our DFT code calculated the response to a field and the vibrations at Γ by perturbation theory in r²SCANh, for the relaxed crystal. The force constants come from a coarser k-mesh than usual, and are corrected by the change that r²SCAN shows between the two."], "by_quantity": ["birefringence: r²SCANh, of the electrons alone, at long wavelengths; in size", "refractive index: r²SCANh, of the electrons alone, at long wavelengths"], "in_general": "Perturbation theory gives the electronic permittivity and, except in most magnets, the Born charges. Where it can't take the ground state's functional, another stands in. Harmonic vibrations give the ions' part. Against measurements, r²SCAN's electronic permittivity was typically 5% off (HSE06's 2%), at worst 31% high or 66% low, and the top frequency 3%. Across 120 crystals, r²SCAN's static permittivity was typically 4% off below 20, and 21% above. Our DFT code gives the electrons' response and force constants. A repeat uses VASP. Our own scripts take slopes where runs give only forces or Berry phases, impose symmetry and sum rules, find the modes, and apply Gonze and Lee's formulas."}, "notes": ["Our DFT code calculated the response to a field and the vibrations at Γ by perturbation theory in r²SCANh, for the relaxed crystal. The force constants come from a coarser k-mesh than usual, and are corrected by the change that r²SCAN shows between the two."], "structure": {"cell": {"a": 5.021, "b": 5.177, "c": 7.022, "alpha": 106.55, "beta": 109.37, "gamma": 97.88}, "sites": [["Li", "2i", 0.2502, 0.6087, 0.1837], ["Al", "1a", 0, 0, 0], ["Al", "1b", 0, 0, 0.5], ["H", "2i", 0.3403, 0.0702, 0.3471], ["P", "2i", 0.3255, 0.6408, 0.7674], ["O", "2i", 0.1217, 0.6732, 0.8907], ["O", "2i", 0.139, 0.9596, 0.2747], ["O", "2i", 0.2601, 0.7893, 0.6045], ["O", "2i", 0.3035, 0.3317, 0.6615], ["O", "2i", 0.3562, 0.2391, 0.0729]], "relaxed_in": "r²SCANh", "starting_structure": "a measured one from the Crystallography Open Database"}, "values": {"electronic_permittivity": 2.59, "static_permittivity": 6.8, "refractive_index": 1.609, "birefringence": 0.028, "lowest_optical_vibration_at_Γ_in_cm⁻¹": 145, "highest_vibration_at_Γ_without_the_longitudinal_shift_in_cm⁻¹": 3607, "highest_vibration_at_Γ_with_the_longitudinal_shift_in_cm⁻¹": 3631}, "notes_on_the_results": {"notes": ["Electronic permittivity ε∞, with the ions held: principal values of 2.55, 2.58 and 2.64, with a mean of 2.59. Well below the gap and above the vibrations, the mean gives a refractive index of 1.609, and the birefringence is 0.028.", "Born charges in e, as means over directions, with their range over an element's sites: Li +1.09, Al +3.13 to +3.23, H +0.55, P +3.46, O −1.72 to −1.48.", "Static permittivity, with the ions free and the cell held: principal values of 6.34, 6.72 and 7.27, with a mean of 6.78. Of the 4.19 that the ions add to the mean, 0.57 comes from the vibration at 457 cm⁻¹ (kinetic energy 46% Al, 40% O and 11% Li), 0.47 from that at 474 cm⁻¹ (63% O and 26% Al) and 0.37 from that at 380 cm⁻¹ (63% Al, 24% O and 11% Li). The lowest vibration that adds 0.1 or more is at 198 cm⁻¹ (74% O and 16% Li), and adds 0.17. The polar vibrations' mean frequency, weighted by what each adds and taken over inverse squares, is 382 cm⁻¹.", "Optical vibrations at Γ, without the longitudinal shift, run from 145 to 3607 cm⁻¹, and number 51. The lowest one's kinetic energy is 88% O and 11% P, and the highest one's 94% H. With the field that a long polar wave brings, the highest frequency in any direction is 3631 cm⁻¹."]}, "run_times": {"this_calculation": ["Our DFT code, r²SCANh DFPT Γ-point phonons with their ground state (18 atoms, 36 k-points): 46 min on 16 vCPUs (Intel Xeon).", "Our DFT code, r²SCAN DFPT Γ-point phonons with their ground state, 2 runs (18 atoms): 14 s (36 k-points) and 26 s (72 k-points) on 16 vCPUs (Intel Xeon).", "Our DFT code, r²SCANh single point (18 atoms, 18 k-points): 7 s on 16 vCPUs (AMD EPYC).", "Our DFT code, r²SCANh DFPT permittivity and Born charges with their ground state (18 atoms, 18 k-points): 3.6 min on 16 vCPUs (AMD EPYC).", "Together these used 13 vCPU-hours."]}}